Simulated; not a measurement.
{"formula": "Cs2PoO3", "space_group": "P-3", "property": "electric field gradients and quadrupole couplings", "method": {"name": "r²SCAN+rVV10", "program": "dft", "known_error": "In our tests on 74 crystals, 83 quadrupole couplings of various elements lay typically 10% from the measured ones, and within 25% four times in five, though small ones can be far off."}, "notes": ["The gradients are for atoms at rest. Vzz is the tensor's principal value of largest size. A coupling is the size of eQVzz/h, for the isotope's tabulated quadrupole moment Q (Stone, IAEA, INDC(NDS)-0833, 2021). A site's number counts its element's sites in the structure's order.", "Spin–orbit coupling is left out, which can move the gradients at and beside Po. In our tests it moved some heavy elements' by next to nothing, and Bi's in Bi₂Se₃ by over half.", "We haven't compared a gradient at Po with measurement, so the known error doesn't cover it.", "The remaining notes are on the crystal's structure and ground state.", "Nearly all the compounds of Po from which the hull is built are copies of like elements' compounds, so a missing competing phase is likelier than usual."], "caution": "The crystal's structure or ground state is in some doubt; see the notes after the results.", "values": {"sites": {"Cs1": {"Vzz_1e21_V_per_m2": -4.5, "asymmetry": 0.0, "isotope": "133Cs", "quadrupole_coupling_size_MHz": 0.373, "highest_NQR_line_MHz": 0.08}, "Cs2": {"Vzz_1e21_V_per_m2": -5.21, "asymmetry": 0.0, "isotope": "133Cs", "quadrupole_coupling_size_MHz": 0.432, "highest_NQR_line_MHz": 0.093}, "Cs3": {"Vzz_1e21_V_per_m2": 0.52, "asymmetry": 0.0, "isotope": "133Cs", "quadrupole_coupling_size_MHz": 0.043, "highest_NQR_line_MHz": 0.009}, "Po": {"Vzz_1e21_V_per_m2": -63.4, "asymmetry": 0.0}, "O": {"Vzz_1e21_V_per_m2": 11.3, "asymmetry": 0.11, "Vzz_axis": "towards a neighbouring Po", "isotope": "17O", "quadrupole_coupling_size_MHz": 6.97, "highest_NQR_line_MHz": 2.09}}}, "structure": {"cell": {"a": 6.814, "c": 7.714}, "sites": [["Cs", "1a", 0, 0, 0], ["Cs", "1b", 0, 0, 0.5], ["Cs", "2d", "1/3", "2/3", 0.1148], ["Po", "2d", "1/3", "2/3", 0.6329], ["O", "6g", 0.1087, 0.3897, 0.7541]], "relaxed_in": "r²SCAN+rVV10", "starting_structure": "a guess, made by putting other elements into another crystal's structure, with its cell estimated from like compounds, by learned potentials and a fit to DFT's volumes"}, "ground_state": {"method": "r²SCAN+rVV10", "program": "dft", "energy_above_hull_meV_per_atom": 0, "magnetic_order": "none"}, "notes_on_the_results": {"notes": ["Among the atoms of O, Vzz lies along 3 different directions.", "By Löwdin's projections, O's p orbital along the axis of Vzz holds 1.43 electrons, and the two across it 1.76 each on average. These counts move charge from anions to cations, so they compare only between sites with like neighbours, and to about 0.03 electron. In our tests such counts followed large changes of a gradient, but not always those of about 10%.", "The remaining notes are on the crystal's structure and ground state.", "Spin–orbit coupling narrows the gap in r²SCAN+rVV10 little, if at all. In our tests on such compounds of Pb, Bi or Po, that gap was typically 20 to 30% narrower than HSE06's, which may itself be too wide."]}, "run_times": {"this_property": ["r²SCAN+rVV10 single point with electric field gradients (12 atoms, 150 k-points): 8 s on 16 vCPUs (Intel Xeon).", "r²SCAN+rVV10 single point (12 atoms, 150 k-points): 5 s on 16 vCPUs (AMD EPYC).", "Together these used 3.5 vCPU-minutes."]}}